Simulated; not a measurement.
{"formula": "TlAuUSe3", "space_group": "Cmcm", "property": "relaxed structure and formation energy", "method": {"name": "r²SCAN+rVV10", "program": "dft", "known_error": "On compounds of Pa to Cm in our tests, with or without rVV10, it missed over 50 measured formation enthalpies by 0.07 to 0.08 eV per atom and 147 volumes by 2.2% on average. Its competing phases and elements may have used any of our builds. Put on one zero, their energies agreed within 0.13 meV per atom in nine of ten, but about one magnetic run in fifty ended in another state."}, "notes": ["A learned potential took the relaxation's first steps, and DFT finished it. No distortion of lower symmetry was looked for, except any that an order of spins or orbitals brings, so the crystal may be unstable against one.", "The values with spin–orbit coupling rest on a further run, with no atom moved and the spins started along c. All the others leave it out. With Pa to Cm we haven't tested the coupling's effect on the formation energy against measurement, and it can differ much between functionals and between programs.", "The hull is built from a list of measured and predicted phases of these elements, in the same method. Most of those were relaxed by a learned potential and then loosely by DFT, which in a few left the potential's cell as it was.", "In our tests the cohesive energies of 22 transition metals missed by 0.4 eV per atom on average, and a compound carries its elements' errors in proportion.", "In our tests the cohesive energies of Th to Cm missed by up to 1 eV per atom.", "Without spin–orbit coupling, which lowers free atoms of Tl, Pb, Bi and Po, the cohesive energy is too high.", "A label such as Se1 counts that element's sites, in the structure's order.", "The formation energy is relative to hcp Tl, fcc Au, α-U and trigonal Se.", "Our list of phases has no other structure of this formula, so none was compared.", "A partly filled 5f shell has several states in r²SCAN, and a calculation can end in one that is up to 0.1 eV per atom above the lowest, with another gap and another ranking of the magnetic orders.", "The moments on uranium are the spins alone, without the orbital moment, which opposes the spin and is usually as large or larger. The real moments on uranium, and their order, may be quite different, or they may vanish.", "Uranium has no stable isotope, so this crystal is radioactive.", "Its two gaps alone don't show whether spin–orbit coupling has inverted the bands.", "With spin–orbit coupling a gap in r²SCAN+rVV10 is usually too narrow, unless the bands are inverted, so it needn't be nearer the real one than the gap without.", "r²SCAN+rVV10 can choose the wrong magnetic order, or give one to a crystal that really has none."], "caution": "Some of these results are doubtful; see the notes after them.", "structure": {"cell": {"a": 4.13, "b": 14.342, "c": 10.721}, "sites": [["Tl", "4c", 0, 0.2466, 0.25], ["Au", "4c", 0, 0.5498, 0.25], ["U", "4a", 0, 0, 0], ["Se", "4c", 0, 0.9301, 0.25], ["Se", "8f", 0, 0.3636, 0.5418]], "relaxed_in": "r²SCAN+rVV10", "before_relaxation": {"source": "a calculated one from the Open Quantum Materials Database", "space_group": "Cmcm", "cell": {"a": 4.166, "b": 14.711, "c": 10.757}, "sites": [["Tl", "4c", 0, 0.2419, 0.25], ["Au", "4c", 0, 0.5481, 0.25], ["U", "4a", 0, 0, 0], ["Se", "4c", 0, 0.9306, 0.25], ["Se", "8f", 0, 0.3686, 0.5384]]}}, "values": {"formation_energy_eV_per_atom": -0.927, "energy_above_hull_meV_per_atom": 0, "cohesive_energy_eV_per_atom": 4.31, "band_gap_eV": 0.34, "gap_is_direct": false, "least_direct_gap_eV": 0.57, "density_g_per_cm3": 9.17, "volume_Å3_per_atom": 26.46, "magnetic_order": "ferromagnetic", "kind_of_order_is_decided_in_this_method": false, "net_moment_μB_per_formula_unit": 2.0, "formation_energy_with_spin_orbit_eV_per_atom": -0.898, "band_gap_with_spin_orbit_eV": 0.22, "dimensions_of_bonding": 3, "is_polar": false, "nearest_neighbours_Å": {"Au–Se": 2.55, "U–Se": 2.86, "Tl–Se": 3.35}, "neighbours": {"Tl": "8 Se (2 at 3.35, 4 at 3.43 and 2 at 3.55 Å) and 2 Au at 3.50 Å", "Au": "4 Se (2 at 2.55 and 2 at 2.69 Å), 4 U at 3.46 Å and 2 Tl at 3.50 Å [AuSe₄ tetrahedron, angles 101 to 122°]", "U": "6 Se (2 at 2.86 and 4 at 2.88 Å) [USe₆ octahedron, angles 85 to 95°]", "Se1": "2 Au at 2.69 Å, 2 U at 2.86 Å and 2 Tl at 3.35 Å", "Se2": "1 Au at 2.55 Å, 2 U at 2.88 Å and 3 Tl (2 at 3.43 and 1 at 3.55 Å)"}, "lowest_mixture_of_other_formulas": [{"formula": "TlU2Se6", "space_group": "Immm", "share_of_atoms": 0.5, "formation_energy_eV_per_atom": -1.154, "structure_is_from": "the Materials Project"}, {"formula": "Tl2USe3", "space_group": "Fddd", "share_of_atoms": 0.333, "formation_energy_eV_per_atom": -1.031, "structure_is_from": "Alexandria"}, {"formula": "Au", "share_of_atoms": 0.167}], "energy_above_that_mixture_meV_per_atom": -7}, "notes_on_the_results": {"notes": ["Another state ties with parallel spins, which are shown by convention.", "Through its 8 Se, Tl shares faces with 2 Tl, edges with 4 Tl, 3 Au and 6 U, and corners with 4 Au and 4 U. Through its 4 Se, Au shares edges with 3 Tl and 4 U, and corners with 4 Tl and 2 Au (Au–Se–Au 101°). Through its 6 Se, U shares edges with 6 Tl, 4 Au and 2 U, and corners with 4 Tl and 2 U (U–Se–U 139°).", "The relaxed crystal is itself among the listed phases, one from OQMD.", "The magnetic order is undecided, since the lowest states are too close to rank with confidence.", "The gap depends on the order: in r²SCAN+rVV10 and on the same k-points, another state, with opposed spins and no net moment, has a gap that is 0.26 eV wider.", "The band gap is indirect, from Γ to a point near k = (0.35, 1, 0). Both edges of the gap belong to the majority spin. The least direct gap within one spin lies at a point near k = (0.33, 1, 0). r²SCAN puts the filled 5f levels of uranium too high and the empty ones too low, so the real gap may be much wider than r²SCAN's. Here k is in the reciprocal axes of the conventional cell."]}, "run_times": {"relaxation_and_ground_state": ["The learned potential PET-OMat, first guess at the structure, which DFT may not use (12 atoms): 13 s on 4 vCPUs (Intel Xeon).", "r²SCAN+rVV10 single point, 4 runs (12 atoms, 48 k-points): from 13 s (light settings) to 52 s (spin-polarised) on 4 vCPUs (Intel Xeon), summing to 2.4 min.", "r²SCAN+rVV10 single point, 9 runs (spin-polarised): from 7 s (12 atoms, 48 k-points, light settings) to 53 s (24 atoms, 24 k-points, light settings) on 16 vCPUs, summing to 4.2 min.", "r²SCAN+rVV10 relaxation, with its SCF unconverged, 2 runs (12 atoms, spin-polarised): 99 s (144 k-points) and 1.8 min (81 k-points) on 16 vCPUs.", "r²SCAN+rVV10 relaxation, 3 runs (spin-polarised): from 5.3 min (24 atoms, 72 k-points, 6 steps) to 11 min (12 atoms, 144 k-points, 5 steps) on 16 vCPUs, summing to 26 min.", "r²SCAN+rVV10 single point with band energies, 3 runs (12 atoms, spin-polarised): from 10 s (48 k-points, bands at 18 k-points) to 65 s (144 k-points, bands at 101 k-points) on 16 vCPUs, summing to 91 s.", "r²SCAN+rVV10+SOC single point with band energies, 2 runs (12 atoms, 48 k-points): 40 s (bands at 18 k-points) and 70 s (with a search for the band edges over many further k-points) on 16 vCPUs.", "Together these used 10 vCPU-hours."]}}